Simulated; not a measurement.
{"formula": "CoSc6Se5", "space_group": "C2/m", "property": "electric field gradients and quadrupole couplings", "method": {"name": "r²SCAN", "program": "dft", "known_error": "In our tests on 74 crystals, none a known magnet or with a U, 83 quadrupole couplings lay typically 10% from the measured ones, but small ones can be far off, and in four salts with nearly degenerate d orbitals Fe's Mössbauer splittings were mostly 1.6 to 3 times too large."}, "notes": ["The gradients are for atoms at rest. Vzz is the tensor's principal value of largest size. A coupling is the size of eQVzz/h, for the isotope's tabulated quadrupole moment Q (Stone, IAEA, INDC(NDS)-0833, 2021). A site's number counts its element's sites in the structure's order.", "The gradients are those of the magnetic state, whose order, uneven filling of the orbitals or slight distortion can give a site a gradient or an asymmetry that the structure's symmetry forbids. Where it makes a site's atoms differ, the largest is given. An NQR line leaves out the hyperfine field of that order, which would split it.", "The remaining notes are on the crystal's structure and ground state.", "r²SCAN can give a metal moments that are too large, or that the real one lacks, and can choose the wrong order."], "caution": "Some of these results are doubtful; see the notes after them.", "values": {"sites": {"Co": {"Vzz_1e21_V_per_m2": 8.2, "asymmetry": 0.34, "isotope": "59Co", "quadrupole_coupling_size_MHz": 83.3, "highest_NQR_line_MHz": 17.6}, "Sc1": {"Vzz_1e21_V_per_m2": -2.57, "asymmetry": 0.37, "Vzz_axis": "towards a neighbouring Co", "isotope": "45Sc", "quadrupole_coupling_size_MHz": 13.7, "highest_NQR_line_MHz": 2.89}, "Sc2": {"Vzz_1e21_V_per_m2": -2.1, "asymmetry": 0.12, "Vzz_axis": "towards a neighbouring Co", "isotope": "45Sc", "quadrupole_coupling_size_MHz": 11.2, "highest_NQR_line_MHz": 2.4}, "Se1": {"Vzz_1e21_V_per_m2": -5.38, "asymmetry": 0.47}, "Se2": {"Vzz_1e21_V_per_m2": -1.94, "asymmetry": 0.18}, "Se3": {"Vzz_1e21_V_per_m2": -2.8, "asymmetry": 0.35}}}, "structure": {"cell": {"a": 6.715, "b": 11.639, "c": 6.7, "beta": 110.04}, "sites": [["Co", "2a", 0, 0, 0], ["Sc", "4i", 0.2219, 0, 0.7684], ["Sc", "8j", 0.2196, 0.1488, 0.223], ["Se", "2d", 0, 0.5, 0.5], ["Se", "4g", 0, 0.335, 0], ["Se", "4h", 0, 0.1749, 0.5]], "relaxed_in": "r²SCAN", "starting_structure": "a guess, made by putting other elements into another crystal's structure, and relaxing or resizing it with learned potentials"}, "ground_state": {"method": "r²SCAN", "program": "dft", "energy_above_hull_meV_per_atom": 0, "magnetic_order": "antiferromagnetic"}, "notes_on_the_results": {"notes": ["At Co, Se1, Se2 and Se3, a coarser mesh of k-points may change the gradient by up to a quarter, or by 0.04 × 10²¹ V/m² where it is small."]}, "run_times": {"this_property": ["r²SCAN single point with electric field gradients, 2 runs (24 atoms, spin-polarised): 84 s (245 k-points) and 3.2 min (405 k-points) on 16 vCPUs (AMD EPYC)."]}}